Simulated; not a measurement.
{"formula": "Rb2HoBiSe4", "space_group": "P2/m", "property": "effective masses", "method": {"name": "r²SCAN+rVV10 without spin–orbit coupling or phonons, as the bare bands' conductivity masses, averaged over each edge's carriers at 300 K", "program": "Our DFT code and BoltzTraP2 26.3.1", "known_error": "Without spin–orbit coupling, masses in compounds of Tl, Pb, Bi, Po or At can be far off, and in our tests on two lead chalcogenides were about four times the measured ones or more."}, "notes": ["A carrier's mass is the harmonic mean over directions.", "The distance to the next band is the least at one k-point, among the states within 0.1 eV of the edge.", "Spin–orbit coupling on its heavy atoms can change the masses markedly.", "Real 4f levels, which are left out, can lie within the gap, and then take the place of a band edge.", "Coordinates of k are in the reciprocal axes of the conventional cell.", "The remaining notes are on the crystal's structure and ground state.", "Ho is calculated as trivalent, with its 4f electrons held in the core, so their moment and levels are left out. Its PAW file is pslibrary's, regenerated with an added f projector that was set by agreement with VASP.", "Without spin–orbit coupling, the gap in r²SCAN+rVV10 of a compound of Pb, Bi or Po can be far wider than the real one, as it is in PbTe and Bi₂Te₃.", "With spin–orbit coupling a gap in r²SCAN+rVV10 is usually too narrow, so it needn't be nearer the real one than the gap without.", "The ground state's values with spin–orbit coupling are our DFT code's without it, plus the changes that VASP finds in r²SCAN, since our DFT code can't add it with our PAW files that hold 4f electrons in the core."], "caution": "The crystal's structure or ground state is in some doubt; see the notes after the results.", "structure": {"cell": {"a": 7.367, "b": 4.222, "c": 8.255, "beta": 107.02}, "sites": [["Rb", "1a", 0, 0, 0], ["Rb", "1e", 0.5, 0.5, 0], ["Ho", "1f", 0, 0.5, 0.5], ["Bi", "1g", 0.5, 0, 0.5], ["Se", "2m", 0.225, 0, 0.6979], ["Se", "2n", 0.2576, 0.5, 0.2978]], "relaxed_in": "r²SCAN+rVV10", "starting_structure": "a calculated one from the Alexandria database"}, "values": {"electron_mass_mₑ": 0.37, "electron_masses_by_direction_mₑ": {"along b": 0.2, "at 8° from a": 0.42, "at 8° from the normal to the ab plane": 1.5}, "electron_density_of_states_mass_mₑ": 0.48, "effective_density_of_conduction_states_at_300_K_per_cm3": 8.3e+18, "conduction_bottom_at": "zone-boundary point k = (0, 0, 0.5)", "distance_to_the_next_conduction_band_eV": 0.64, "hole_mass_mₑ": 0.89, "hole_masses_by_direction_mₑ": {"along a": 0.37, "along b": 2.0, "normal to the ab plane": 5.2}, "hole_density_of_states_mass_mₑ": 1.8, "effective_density_of_valence_states_at_300_K_per_cm3": 6.3e+19, "valence_top_at": "zone-boundary point k = (0, 0.5, 0.5)", "distance_to_the_next_valence_band_eV": 0.28}, "ground_state": {"method": "r²SCAN+rVV10", "program": "our DFT code", "energy_above_hull_meV_per_atom": 1, "magnetic_order_without_4f_moments": "none"}, "notes_on_the_results": {"notes": ["The remaining notes are on the crystal's structure and ground state.", "The ground state's band edges weren't searched for again with spin–orbit coupling, so its gap with that may be too wide."]}, "run_times": {"this_property": ["Our DFT code, r²SCAN+rVV10 single point with band energies (8 atoms, 36 k-points, bands at 64 k-points): 28 s on 4 vCPUs (Intel Xeon).", "Our DFT code, r²SCAN+rVV10 single point with band energies, 5 runs (8 atoms, 36 k-points): from 8 s (bands at 132 k-points) to 18 s (bands at 320 k-points) on 16 vCPUs (Intel Xeon), summing to 68 s.", "BoltzTraP2, band interpolation and Boltzmann transport (8 atoms, 5 bands, 686 irreducible k-points): 41 s on 4 vCPUs (AMD EPYC).", "Together these used 23 vCPU-minutes."]}}